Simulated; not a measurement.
{"formula": "Fe2Pd3Cu", "space_group": "P4/mmm", "property": "relaxed structure and formation energy", "method": {"name": "r²SCAN", "program": "dft", "known_error": "On magnetic metals in our tests, it missed measured formation enthalpies by 0.08 eV per atom and volumes by 2% on average. Its competing phases and elements may have used any of our builds. Put on one zero, their energies agreed within 0.13 meV per atom in nine of ten, but about one magnetic run in fifty ended in another state."}, "notes": ["A learned potential took the relaxation's first steps, and DFT finished it. No distortion of lower symmetry was looked for, except any that an order of spins or orbitals brings, so the crystal may be unstable against one.", "The hull is built from a list of measured and predicted phases of these elements, in the same method. Most of those were relaxed by a learned potential and then loosely by DFT, which in a few left the potential's cell as it was.", "In our tests the cohesive energies of 22 transition metals missed by 0.4 eV per atom on average, and a compound carries its elements' errors in proportion.", "The states at the Fermi level are averaged over about 0.1 eV.", "A label such as Pd1 counts that element's sites, in the structure's order.", "The formation energy is relative to ferromagnetic bcc Fe, fcc Pd (ferromagnetic in r²SCAN, unlike the real metal; the moments lower that metal by about 10 meV per Pd atom) and fcc Cu.", "Our list of phases has no other structure of this formula, so none was compared.", "r²SCAN puts the magnetic metals Cr, Fe and Co too low in energy beside many of their compounds, so one that has been made can seem unstable, most of all where that element is among its competing phases. In our tests, the formation energies of CoSb, Co₂P, Zr₂Co, HfCo₂, FeGe, FeSi and Cr₃Si lay about 0.1 to 0.2 eV per atom above measured ones, but those of Pt's alloys with Cr or Fe (CrPt₃, FePt, FePt₃ and Fe₃Pt) lay about as far below.", "r²SCAN can give a metal moments that are too large, or that the real one lacks, and can choose the wrong order."], "structure": {"cell": {"a": 2.739, "c": 10.857}, "sites": [["Fe", "2g", 0, 0, 0.1698], ["Pd", "1c", 0.5, 0.5, 0], ["Pd", "2h", 0.5, 0.5, 0.3355], ["Cu", "1b", 0, 0, 0.5]], "relaxed_in": "r²SCAN", "before_relaxation": {"source": "a calculated one from the Alexandria database", "space_group": "P4/mmm", "cell": {"a": 2.754, "c": 10.997}, "sites": [["Fe", "2g", 0, 0, 0.1688], ["Pd", "1c", 0.5, 0.5, 0], ["Pd", "2h", 0.5, 0.5, 0.3335], ["Cu", "1b", 0, 0, 0.5]]}}, "values": {"formation_energy_eV_per_atom": -0.124, "energy_above_hull_meV_per_atom": 28, "cohesive_energy_eV_per_atom": 4.38, "band_gap_eV": 0.0, "states_at_fermi_level_per_eV_per_atom": 0.66, "unenhanced_sommerfeld_coefficient_mJ_per_K2_per_mol_of_atoms": 1.56, "density_g_per_cm3": 10.08, "volume_Å3_per_atom": 13.58, "magnetic_order": "ferromagnetic", "kind_of_order_is_decided_in_this_method": true, "net_moment_μB_per_formula_unit": 7.24, "dimensions_of_bonding": 3, "is_polar": false, "nearest_neighbours_Å": {"Pd–Cu": 2.63, "Fe–Pd": 2.64}, "neighbours": {"Fe": "8 Pd (4 at 2.64 and 4 at 2.67 Å) and 4 Fe at 2.74 Å [cuboctahedron]", "Pd1": "8 Fe at 2.67 Å and 4 Pd at 2.74 Å [cuboctahedron]", "Pd2": "4 Cu at 2.63 Å, 4 Fe at 2.64 Å and 4 Pd at 2.74 Å [cuboctahedron]", "Cu": "8 Pd at 2.63 Å and 4 Cu at 2.74 Å [cuboctahedron]"}, "shortest_distances_of_other_pairs_Å": {"Fe–Cu": 3.58}, "lowest_mixture_of_other_formulas": [{"formula": "FePd2Cu", "space_group": "I4/mmm", "share_of_atoms": 0.667, "formation_energy_eV_per_atom": -0.166, "structure_is_by_analogy": true}, {"formula": "FePd2", "space_group": "I4/mmm", "share_of_atoms": 0.2, "formation_energy_eV_per_atom": -0.161, "structure_is_from": "Alexandria"}, {"formula": "Fe3Pd", "space_group": "P4/nmm", "share_of_atoms": 0.133, "formation_energy_eV_per_atom": -0.07, "structure_is_from": "our own calculations"}], "energy_above_that_mixture_meV_per_atom": 28}, "run_times": {"relaxation_and_ground_state": ["The learned potential PET-OMat, first guess at the structure, which DFT may not use (6 atoms): 11 s on 4 vCPUs (AMD EPYC).", "r²SCAN single point, 13 runs: from 7 s (6 atoms, 588 k-points, light settings) to 23 s (12 atoms, 288 k-points, spin-polarised, light settings) on 4 vCPUs (AMD EPYC), summing to 3.4 min.", "r²SCAN single point, 7 runs (spin-polarised): from 10 s (12 atoms, 300 k-points, light settings) to 33 s (24 atoms, 144 k-points, light settings) on 16 vCPUs (AMD EPYC), summing to 2.0 min.", "r²SCAN relaxation (6 atoms, 484 k-points, spin-polarised, 6 steps): 11 s on 16 vCPUs (AMD EPYC).", "r²SCAN single point, 2 runs (12 atoms, spin-polarised, light settings): 54 s (288 k-points) and 70 s (294 k-points) on 4 vCPUs (AMD EPYC).", "r²SCAN single point (12 atoms, 588 k-points, spin-polarised): 22 s on 16 vCPUs (AMD EPYC).", "r²SCAN relaxation (12 atoms, 256 k-points, spin-polarised, 7 steps): 67 s on 16 vCPUs (AMD EPYC).", "r²SCAN single point with band energies (6 atoms, 1,296 k-points, bands at 255 k-points, spin-polarised): 16 s on 16 vCPUs (AMD EPYC).", "Together these used 85 vCPU-minutes."]}}